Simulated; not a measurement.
{"formula": "Cd2Sn2Sb3P", "space_group": "C2", "property": "surface energy and work function", "of": {"face": "(1 1 0)", "terminations": ["Cd, with P at 0.72 Å beneath it as cut", "Sb, with Cd at 0.51 Å beneath it as cut"]}, "method": {"name": "r²SCAN+rVV10 on a slab", "program": "dft", "known_error": "In our r²SCAN tests, work functions were 0.2 eV too low on average and up to 0.7 (37 faces of 16 crystals), and five elements' mean surface energies within 21% of measurement; compounds' are untested."}, "notes": ["The surface stress is rough: in our test on one face of a metal, it went from 0.8 to 1.9 N/m with the mesh and the thickness.", "The cut breaks 4.5 Cd–Sb (2.80 to 2.84 Å), 2.2 Cd–P (2.56 Å) and 2.2 Sn–Sb (2.80 Å) bonds per nm², for the two new faces together.", "The slab's two sides differ, so its energy and stress are their means, and any pair of numbers is in the order of the terminations.", "The slab is bare and stoichiometric. A learned potential (PET-OMat) chose its cut and starting positions, from which r²SCAN+rVV10 relaxed it, with its middle held. A reconstruction may have been missed, and no other thickness was tried.", "The values leave out spin–orbit coupling."], "caution": "Some of these results are doubtful; see the notes after them.", "structure": {"cell": {"a": 13.976, "b": 6.402, "c": 6.34, "beta": 116.14}, "sites": [["Cd", "4c", 0.1145, 0, 0.841], ["Sn", "4c", 0.121, 0.4638, 0.3845], ["Sb", "2a", 0, 0.7268, 0], ["Sb", "4c", 0.2497, 0.7253, 0.758], ["P", "2b", 0, 0.2407, 0.5]], "relaxed_in": "r²SCAN+rVV10", "starting_structure": "a calculated one from the Open Quantum Materials Database", "slab": {"atoms": 24, "thickness_A": 17.1, "surface_cell": {"a": 6.34, "b": 7.69, "gamma": 113.6}}}, "values": {"mean_surface_energy_J_per_m2": 0.62, "work_function_eV": [4.9, 4.11], "mean_tensile_surface_stress_averaged_over_directions_N_per_m": 0.9, "outer_atoms_move_out_from_slab_middle_A": [{"Cd": -1.02}, {"Sb": -0.05}]}, "ground_state": {"method": "r²SCAN+rVV10", "program": "dft", "energy_above_hull_meV_per_atom": 17, "magnetic_order": "none"}, "notes_on_the_results": {"notes": ["Relaxing forms new Sb–Sb bonds of 3.02 Å.", "It moves Cd atoms by up to 1.1 Å, so the values are of a face that has rearranged, and may no longer end as it was cut.", "Another cut of this face gives 0.61 J/m², as the mean of its two sides.", "The remaining notes are on the crystal's structure and ground state.", "In r²SCAN+rVV10, a gap as narrow as this crystal's is often half the real one, or less."]}, "run_times": {"this_property": ["The learned potential PET-OMat, first guess at the structure, which DFT may not use (8 atoms): 13 s on 4 vCPUs (Intel Xeon).", "The learned potential PET-OMat, screening and relaxations of candidate slabs, 4 runs (at most 112 atoms): from 48 s (1 face) to 7.3 min (15 faces) on 16 vCPUs, summing to 9.8 min.", "r²SCAN+rVV10 relaxation in a fixed cell, 6 runs (cell with vacuum): from 80 s (32 atoms, 18 k-points, 5 steps) to 9.0 min (48 atoms, 18 k-points, 16 steps) on 16 vCPUs (AMD EPYC), summing to 22 min.", "r²SCAN+rVV10 single point, 9 runs: from 62 s (8 atoms, 864 k-points) to 3.4 min (48 atoms, 36 k-points, cell with vacuum) on 16 vCPUs, summing to 16 min.", "r²SCAN+rVV10 single point (8 atoms, 864 k-points): 2.8 min on 4 vCPUs (Intel Xeon 6975P-C).", "r²SCAN+rVV10 single point with band energies, 2 runs (bands at 14 k-points, cell with vacuum): 99 s (32 atoms, 45 k-points) and 3.8 min (48 atoms, 36 k-points) on 16 vCPUs (AMD EPYC).", "Together these used 14 vCPU-hours.", "These runs were for 6 cuts of its faces together."]}}